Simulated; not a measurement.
{"formula": "Gd2Co3Si5", "space_group": "Ibam", "property": "magnetic ground state among collinear orders", "method": {"name": "r²SCAN", "program": "dft", "known_error": "On metals of V to Ni other than oxides and halides in our tests, it told rightly whether a magnet has a net moment or is an antiferromagnet in 82 of 96, made strong magnets' net moments 14% too large on average, and gave moments to 13 of 22 that have no magnetic order. Its competing phases and elements may have used one too. Put on one zero, their energies agreed within 0.13 meV per atom in nine of ten, but about one magnetic run in fifty ended in another state."}, "notes": ["The moments are spins alone, and a site's is that within a sphere whose radius is about 0.4 of its atom's shortest bond.", "A label such as Co1 counts that element's sites, in the structure's order.", "r²SCAN puts the magnetic metals Cr, Fe and Co too low in energy beside many of their compounds, so one that has been made can seem unstable, most of all where that element is among its competing phases.", "Plain r²SCAN's moments in the antiferromagnetic metals that we tested were about right where the measured ones are large, but 1 to 2 μB too high where those are about 2 μB or less. Plain r²SCAN also gives moments, small or large, to many metals that have no magnetic order."], "caution": "Some of these results are doubtful; see the notes after them.", "values": {"magnetic_order": "antiferromagnetic", "kind_of_order_is_decided_in_this_method": false, "net_moment_μB_per_formula_unit": 0.0, "site_moments_μB": {"Gd": [7.03, -7.03], "Co1": [0.71, -0.71], "Co2": [0.12, -0.12]}, "list_of_orders": [{"order": "the ground state's order (spins opposed in none of the Co1–Co1 pairs at 2.78 Å, all at 7.37 Å, all of the Gd–Gd pairs at 3.84 Å and none at 4.09 Å)", "energy_meV_per_magnetic_atom": -5.2}, {"order": "spins opposed in none of the Co1–Co1 pairs at 2.78 Å, none at 7.37 Å, all of the Gd–Gd pairs at 3.84 Å and all at 4.09 Å", "energy_meV_per_magnetic_atom": -2.6}, {"order": "spins opposed in none of the Co1–Co1 pairs at 2.78 Å, none at 7.37 Å, all of the Gd–Gd pairs at 3.84 Å and none at 4.09 Å", "energy_meV_per_magnetic_atom": -2.4}, {"order": "parallel spins", "energy_meV_per_magnetic_atom": 0}, {"order": "spins opposed in all of the Co1–Co1 pairs at 2.78 Å, none at 7.37 Å, none of the Gd–Gd pairs at 3.84 Å and all at 4.09 Å (0.4 μB on Co)", "energy_meV_per_magnetic_atom": 11.6}]}, "structure": {"cell": {"a": 9.497, "b": 11.284, "c": 5.545}, "sites": [["Gd", "8j", 0.2345, 0.3669, 0], ["Co", "4a", 0, 0, 0.25], ["Co", "8j", 0.1088, 0.6374, 0], ["Si", "4b", 0.5, 0, 0.25], ["Si", "8g", 0, 0.2286, 0.25], ["Si", "8j", 0.1553, 0.1009, 0]], "relaxed_in": "r²SCAN", "starting_structure": "a calculated one from the Open Quantum Materials Database"}, "ground_state": {"method": "r²SCAN", "program": "dft", "energy_above_hull_meV_per_atom": 6}, "notes_on_the_results": {"notes": ["By their coarse meshes of k-points, the list's energies can be several meV off.", "The crystal lies 6 meV per atom above another structure of this formula, one built by analogy with a form of Tb₂Co₃Si₅, in space group C2/c.", "The magnetic order is undecided, since the lowest states are too close to rank with confidence. One of them has a net moment of 7.8 μB per formula unit, and the values are for another. Co spins are parallel out to 5.55 Å, and opposed in all of the Co1–Co1 pairs at 7.37 Å and in all at 7.88 Å. Gd spins are opposed in all of the Gd–Gd pairs at 3.84 Å and in none at 4.09 Å. The spins form (010) layers 1.5 to 2.6 Å apart, three up and three down.", "This is the lowest state found from 18 collinear starts. The list's distances and energies, per magnetic atom, are from rougher runs with fewer k-points, on the structure relaxed from parallel spins. With the two compared states relaxed and with the full k-points, this state lies 5.6 meV per magnetic atom below parallel spins. The list leaves out further states, from −2.1 up. The atoms that count as magnetic here are all of the Gd and 1/3 of the Co."]}}